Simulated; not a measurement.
{"formula": "Co4Al11", "space_group": "P-1", "property": "relaxed structure and formation energy", "method": {"name": "r²SCAN", "program": "dft", "known_error": "On alloys and other crystals with few anions or none in our tests, it missed measured formation enthalpies by 0.05 eV per atom and volumes by 1.5% on average. Its competing phases and elements may have used one too. Put on one zero, their energies agreed within 0.13 meV per atom in nine of ten, but about one magnetic run in fifty ended in another state."}, "notes": ["A learned potential took the relaxation's first steps, and DFT finished it. No distortion of lower symmetry was looked for, except any that an order of spins or orbitals brings, so the crystal may be unstable against one.", "The hull is built from a list of measured and predicted phases of these elements, in the same method. Most of those were relaxed by a learned potential and then loosely by DFT, which in a few left the potential's cell as it was.", "In our tests the cohesive energies of 22 transition metals missed by 0.4 eV per atom on average, and a compound carries its elements' errors in proportion.", "The states at the Fermi level are averaged over about 0.1 eV.", "A label such as Co1 counts that element's sites, in the structure's order.", "The formation energy is relative to ferromagnetic fcc Co (lower in r²SCAN than its usual form) and fcc Al.", "Our list of phases has no other structure of this formula, so none was compared.", "r²SCAN puts the magnetic metals Cr, Fe and Co too low in energy beside many of their compounds, so one that has been made can seem unstable, most of all where that element is among its competing phases. In our tests, the formation energies of CoSb, Co₂P, Zr₂Co, HfCo₂, FeGe, FeSi and Cr₃Si lay about 0.1 to 0.2 eV per atom above measured ones, but those of Pt's alloys with Cr or Fe (CrPt₃, FePt, FePt₃ and Fe₃Pt) lay about as far below."], "structure": {"cell": {"a": 4.802, "b": 4.878, "c": 9.13, "alpha": 89.17, "beta": 74.49, "gamma": 78.88}, "sites": [["Co", "2i", 0.2429, 0.6864, 0.1384], ["Co", "2i", 0.4564, 0.3793, 0.3726], ["Al", "1a", 0, 0, 0], ["Al", "2i", 0.0706, 0.4916, 0.6222], ["Al", "2i", 0.1448, 0.9769, 0.7144], ["Al", "2i", 0.2408, 0.4537, 0.8759], ["Al", "2i", 0.3265, 0.887, 0.4107], ["Al", "2i", 0.4005, 0.1699, 0.1347]], "relaxed_in": "r²SCAN", "before_relaxation": {"source": "a guess, made by putting other elements into another crystal's structure, and relaxing or resizing it with learned potentials", "space_group": "P-1", "cell": {"a": 4.788, "b": 4.899, "c": 9.055, "alpha": 88.83, "beta": 74.82, "gamma": 78.9}, "sites": [["Co", "2i", 0.2405, 0.6853, 0.1419], ["Co", "2i", 0.4575, 0.3767, 0.372], ["Al", "1a", 0, 0, 0], ["Al", "2i", 0.0705, 0.4973, 0.6228], ["Al", "2i", 0.1491, 0.9808, 0.7132], ["Al", "2i", 0.2405, 0.4572, 0.877], ["Al", "2i", 0.3233, 0.8833, 0.4109], ["Al", "2i", 0.3993, 0.1684, 0.1354]]}}, "values": {"formation_energy_eV_per_atom": -0.311, "energy_above_hull_meV_per_atom": 75, "cohesive_energy_eV_per_atom": 4.21, "band_gap_eV": 0.0, "states_at_fermi_level_per_eV_per_atom": 0.34, "unenhanced_sommerfeld_coefficient_mJ_per_K2_per_mol_of_atoms": 0.81, "density_g_per_cm3": 4.38, "volume_Å3_per_atom": 13.47, "magnetic_order": "none", "dimensions_of_bonding": 3, "is_polar": false, "nearest_neighbours_Å": {"Co–Al": 2.29}, "neighbours": {"Co1": "10 Al at 2.31 to 2.84 Å and 1 Co at 2.89 Å", "Co2": "9 Al at 2.29 to 2.68 Å and 2 Co at 2.79 and 2.89 Å", "Al1 and Al3": "2 Co at 2.29 to 2.35 Å and 10 Al at 2.51 to 2.95 Å [distorted icosahedron]", "Al2": "4 Co (2 at 2.48, 1 at 2.51 and 1 at 2.55 Å) and 8 Al at 2.50 to 3.06 Å", "Al4": "4 Co at 2.41 to 2.67 Å and 10 Al at 2.65 to 3.18 Å", "Al5": "4 Co at 2.44 to 2.84 Å and 10 Al at 2.69 to 3.13 Å", "Al6": "4 Co at 2.48 to 2.79 Å and 10 Al at 2.73 to 3.18 Å"}, "lowest_mixture_of_other_formulas": [{"formula": "CoAl3", "space_group": "P6_3/mmc", "share_of_atoms": 0.533, "formation_energy_eV_per_atom": -0.366, "structure_is_by_analogy": true}, {"formula": "Co2Al5", "space_group": "P6_3/mmc", "share_of_atoms": 0.467, "formation_energy_eV_per_atom": -0.408, "structure_is_from": "the Materials Project"}], "energy_above_that_mixture_meV_per_atom": 75}, "notes_on_the_results": {"notes": ["The relaxed crystal is itself among the listed phases, one built by analogy with a form of Mn₄Al₁₁.", "No lower state came from starting with parallel or opposed spins."]}, "run_times": {"relaxation_and_ground_state": ["The learned potential PET-OMat, first guess at the structure, which DFT may not use (15 atoms): 15 s on 4 vCPUs (Intel Xeon).", "r²SCAN single point (15 atoms, 48 k-points, spin-polarised): 17 s on 4 vCPUs (AMD EPYC).", "r²SCAN single point, 18 runs: from 7 s (15 atoms, 168 k-points, light settings) to 33 s (30 atoms, 96 k-points, spin-polarised, light settings) on 16 vCPUs (AMD EPYC), summing to 5.6 min.", "r²SCAN relaxation (15 atoms, 210 k-points, 6 steps): 21 s on 16 vCPUs (AMD EPYC).", "r²SCAN single point with band energies (15 atoms, 240 k-points, bands at 610 k-points): 15 s on 16 vCPUs (AMD EPYC).", "Together these used 1.7 vCPU-hours."]}}